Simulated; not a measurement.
{"formula": "Ce2Ni3BeSi4", "space_group": "P-4m2", "property": "optical response and colour of a metal", "method": {"name": "r²SCAN", "program": "dft", "known_error": "In our tests on 21 metals, its reflectance near 633 nm missed the measured one by 4 percentage points in the median, but by 19 to 28 in copper, TiN and AuAl₂, and in an earlier test by 38 in VN."}, "notes": ["The spectrum is that of independent particles, without local fields or spin–orbit coupling. The free electrons' damping isn't calculated, but taken as 0.1 eV. The transitions between bands are smeared by 0.1 eV, and their lifetimes, which would smooth peaks and dips, are left out.", "A reflectance is a flat surface's at normal incidence, and the colour is that of its mirror reflection in daylight. They and ε are means over polarisations. The film is free-standing and has that mean ε, and the sunlight is AM1.5G. The sphere is far smaller than the wavelength, and a value for a range is a mean over photon energy.", "Correlation, which makes the electrons of a narrow f band heavier, is left out, so the real plasma energies are probably lower. r²SCAN misplaces the f levels of Ce, so the transitions from or to them are unreliable.", "The lowest plasmon is taken as the first energy at which ε₁ rises through zero with an ε₂ under 2, or under 5 if that zero is sharp. The strongest peak of energy loss can lie far higher. Over 8 eV ε₁ often grazes zero, so the plasmon can be many eV wide, and another zero could have counted. Its energy hasn't been tested against measurement.", "The remaining notes are on the crystal's structure and ground state.", "r²SCAN leaves the 4f electron of trivalent Ce at the Fermi level, which can make an insulator a metal. A partly filled 4f shell has several states in r²SCAN, and a calculation can end in one that is up to 0.1 eV per atom above the lowest."], "structure": {"cell": {"a": 3.984, "c": 9.482}, "sites": [["Ce", "2g", 0, 0.5, 0.2483], ["Ni", "1a", 0, 0, 0], ["Ni", "2g", 0, 0.5, 0.6238], ["Be", "1b", 0.5, 0.5, 0], ["Si", "1c", 0.5, 0.5, 0.5], ["Si", "1d", 0, 0, 0.5], ["Si", "2g", 0, 0.5, 0.8704]], "relaxed_in": "r²SCAN", "starting_structure": "a calculated one from the Alexandria database"}, "values": {"unscreened_plasma_energy_of_free_electrons_eV": 2.86, "least_unscreened_plasma_energy_over_polarisations_eV": 1.68, "polarisation_of_plasmon_and_onset": "across c", "lowest_plasmon_eV": 16.51, "interband_onset_eV": null, "reflectance_percent": {"450 nm": 43, "550 nm": 47, "633 nm": 50, "650 nm": 51}, "permittivity_at_633_nm": {"ε1": 0.05, "ε2": 16}, "interband_ε2": {"0.5 eV": 39, "0.75 eV": 31, "1 eV": 38, "1.25 eV": 39, "1.5 eV": 26, "2 eV": 16, "3 eV": 14, "5 eV": 9.9}, "colour_CIELAB": {"L*": 74, "a*": 1, "b*": 4, "C*": 4}, "sunlight_absorbed_by_an_opaque_piece_percent": 46, "daylight_through_a_10_nm_film_percent": 30, "width_of_hyperbolic_range_eV": 0.0, "absorption_of_a_small_sphere_in_water_um2_per_um3": {"400 to 700 nm": 15, "700 to 1350 nm": 4.8}, "mean_interband_ε2_from_800_to_2500_nm": 35}, "ground_state": {"method": "r²SCAN", "program": "dft", "energy_above_hull_meV_per_atom": 11, "magnetic_order": "none"}, "notes_on_the_results": {"notes": ["The free electrons' plasma energy is 2.86 eV (3.3 across c and 1.7 along c). The plasmon is given for light polarised across c, where the crystal conducts best. That polarisation's ε₁ first rises through zero at 0.68 eV, but with an ε₂ of 35 that is too damped to count as a plasmon. The lowest zero that is sharp, or has little loss, is the plasmon at 16.51 eV.", "Up to 8 eV, the mean ε₂ of the transitions between bands has a local peak of 47 at 1.1 eV. For light polarised across c, the ε₂ of the transitions between bands is already over 1 at 0.3 eV, the lowest energy that is looked at, so no onset is given. A clear window, in which it stays under 1 just above the plasmon, is looked for only where the plasmon lies under 5 eV.", "At 633 nm, by axis, ε is −0.83 + 17i across c and 1.8 + 15i along c. Depending on the polarisation, it reflects 52% across c and 47% along c, a contrast of 5 points.", "The absorption of a small sphere of it in water has no strong, clear peak between 0.5 and 5 eV, but rises to 48 μm² per μm³ by 5 eV. The sphere's plasmon needs ε₁ near −3.5 and a small ε₂.", "From 4.83 eV to 5.39 eV, ε₁ is negative for one polarisation and positive for another, and that is the widest of several such stretches. But to count as hyperbolic it has to be larger in size than ε₂ in both, and no such range is 0.05 eV wide. Within that stretch it comes nearest at 5.17 eV, where ε is −0.75 + 9.9i across c and 0.72 + 9.7i along c."]}, "run_times": {"this_property": ["r²SCAN single point with independent-particle optics (10 atoms, 384 k-points, 192-point k-mesh for the optics, 135 bands, k·p interpolation between the k-points): 68 s on 4 vCPUs (AMD EPYC)."]}}